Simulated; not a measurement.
{"formula": "Co6NiRh", "space_group": "P-6m2", "property": "optical response and colour of a metal", "method": {"name": "r²SCAN", "program": "dft", "known_error": "In our tests on 21 metals, its reflectance near 633 nm missed the measured one by 4 percentage points in the median, but by 19 to 28 in copper, TiN and AuAl₂, and in an earlier test by 38 in VN."}, "notes": ["The spectrum is that of independent particles, without local fields or spin–orbit coupling. The free electrons' damping isn't calculated, but taken as 0.1 eV. The transitions between bands are smeared by 0.1 eV, and their lifetimes, which would smooth peaks and dips, are left out.", "A reflectance is a flat surface's at normal incidence, and the colour is that of its mirror reflection in daylight. They and ε are means over polarisations. The film is free-standing and has that mean ε, and the sunlight is AM1.5G. The sphere is far smaller than the wavelength, and a value for a range is a mean over photon energy.", "These are the figures of the magnetic order that is given, and can change much with that order. The plasma energy and colour can be far off if the moments are false.", "The lowest plasmon is taken as the first energy at which ε₁ rises through zero with an ε₂ under 2, or under 5 if that zero is sharp.", "The remaining notes are on the crystal's structure and ground state.", "r²SCAN puts the magnetic metals Cr, Fe and Co too low in energy beside many of their compounds, so one that has been made can seem unstable, most of all where that element is among its competing phases.", "r²SCAN can give a metal moments that are too large, or that the real one lacks, and can choose the wrong order."], "caution": "The crystal's structure or ground state is in some doubt; see the notes after the results.", "values": {"unscreened_plasma_energy_of_free_electrons_eV": 5.52, "least_unscreened_plasma_energy_over_polarisations_eV": 5.39, "polarisation_of_plasmon_and_onset": "none, as they are those of the mean ε", "lowest_plasmon_eV": null, "interband_onset_eV": null, "reflectance_percent": {"450 nm": 68, "550 nm": 70, "633 nm": 68, "650 nm": 68}, "permittivity_at_633_nm": {"ε1": -10, "ε2": 38}, "interband_ε2": {"0.5 eV": 58, "0.75 eV": 33, "1 eV": 30, "1.25 eV": 41, "1.5 eV": 50, "2 eV": 37, "3 eV": 15, "5 eV": 5.5}, "plasmonic_quality_−ε1/ε2_at_633_nm": 0.26, "colour_CIELAB": {"L*": 87, "a*": -2, "b*": 1, "C*": 2}, "sunlight_absorbed_by_an_opaque_piece_percent": 31, "daylight_through_a_10_nm_film_percent": 11, "width_of_hyperbolic_range_eV": 0.0, "absorption_of_a_small_sphere_in_water_um2_per_um3": {"400 to 700 nm": 9.6, "700 to 1350 nm": 3.2}, "mean_interband_ε2_from_800_to_2500_nm": 39}, "structure": {"cell": {"a": 5.049, "c": 4.042}, "sites": [["Co", "3j", 0.5067, 0.4933, 0], ["Co", "3k", 0.8321, 0.1679, 0.5], ["Ni", "1a", 0, 0, 0], ["Rh", "1d", "1/3", "2/3", 0.5]], "relaxed_in": "r²SCAN", "starting_structure": "a calculated one from the Alexandria database"}, "ground_state": {"method": "r²SCAN", "program": "dft", "energy_above_hull_meV_per_atom": 31, "magnetic_order": "ferromagnetic"}, "notes_on_the_results": {"notes": ["The free electrons' plasma energy is 5.52 eV (5.4 across c and 5.8 along c). The mean ε₁ first rises through zero at 1.05 eV, but with an ε₂ of 34 that is too damped to count as a plasmon. The mean ε has no plasmon up to 24 eV.", "Up to 8 eV, the mean ε₂ of the transitions between bands has local peaks of 50 at 1.5 eV and 4.9 at 7.1 eV. It is already over 1 at 0.3 eV, the lowest energy that is looked at, so no onset is given.", "The absorption of a small sphere of it in water has no strong, clear peak between 0.5 and 5 eV, but rises to 94 μm² per μm³ by 5 eV. The sphere's plasmon needs ε₁ near −3.5 and a small ε₂.", "From 1.00 eV to 1.24 eV, ε₁ is negative for one polarisation and positive for another, and that is the widest of several such stretches. But to count as hyperbolic it has to be larger in size than ε₂ in both, and no such range is 0.05 eV wide. Within that stretch it comes nearest at 1.08 eV, where ε is 7.2 + 34i across c and −7.7 + 38i along c.", "The remaining notes are on the crystal's structure and ground state.", "The ground state leaves out spin–orbit coupling, which is strong on Rh, and can change or remove the moments, and with them the order and any gap."]}, "run_times": {"this_property": ["r²SCAN single point with independent-particle optics (8 atoms, 1,200 k-points, 148 bands, k·p interpolation between the k-points, spin-polarised): 4.6 min on 4 vCPUs (AMD EPYC)."]}}